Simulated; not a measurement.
{"formula": "CsPtTeO6", "space_group": "P312", "property": "magnetic ground state among collinear orders", "method": {"name": "r²SCAN", "program": "dft", "known_error": "On oxides and halides that come out as metals without a U in our tests, it told rightly whether a magnet has a net moment or is an antiferromagnet in 25 of 44, and gave moments to 32 of 38 that have no magnetic order. Its competing phases and elements may have used any of our builds. Put on one zero, their energies agreed within 0.13 meV per atom in nine of ten, but about one magnetic run in fifty ended in another state."}, "notes": ["The moments are spins alone, and a site's is that within a sphere whose radius is about 0.4 of its atom's shortest bond.", "The values with spin–orbit coupling rest on a further run, with no atom moved and the spins started along c. All the others leave it out.", "The ground state's two gaps alone don't show whether spin–orbit coupling has inverted the bands.", "Without a U, r²SCAN can turn an insulating oxide or halide with moments into a metal.", "r²SCAN can give a metal moments that are too large, or that the real one lacks, and can choose the wrong order."], "caution": "Some of these results are doubtful; see the notes after them.", "values": {"magnetic_order": "ferromagnetic", "kind_of_order_is_decided_in_this_method": false, "net_moment_μB_per_formula_unit": 1.0, "magnetisation_T": 0.072, "site_moments_μB": {"Pt": 0.3, "O": [0.19, 0.06, 0.03]}, "spin_polarisation_at_fermi_level_percent": -99, "whole_band_gap_of_the_insulating_spin_eV": 2.71, "with_spin_orbit": {"sizes_of_spin_moments_μB": {"Pt": 0.29, "O": {"from": 0.03, "to": 0.17}}, "net_spin_moment_μB_per_formula_unit": 0.94}, "without_it_on_the_same_k_points": {"sizes_of_spin_moments_μB": {"Pt": 0.3, "O": {"from": 0.03, "to": 0.19}}, "net_spin_moment_μB_per_formula_unit": 1.0}, "list_of_orders": [{"order": "spins opposed in none of the Pt–Pt pairs at 5.19 Å and all at 6.86 Å", "energy_meV_per_magnetic_atom": 0.0}, {"order": "parallel spins", "energy_meV_per_magnetic_atom": 0}, {"order": "spins opposed in half of the Pt–Pt pairs at 5.19 Å and none at 6.86 Å", "energy_meV_per_magnetic_atom": 0.5}, {"order": "spins opposed in all of the Pt–Pt pairs at 5.19 Å and all at 6.86 Å", "energy_meV_per_magnetic_atom": 9.4}]}, "structure": {"cell": {"a": 5.219, "c": 6.857}, "sites": [["Cs", "1a", 0, 0, 0], ["Pt", "1d", "1/3", "2/3", 0.5], ["Te", "1f", "2/3", "1/3", 0.5], ["O", "6l", 0.3793, 0.0047, 0.6589]], "relaxed_in": "r²SCAN", "starting_structure": "a calculated one from the Alexandria database"}, "ground_state": {"method": "r²SCAN", "program": "dft", "energy_above_hull_meV_per_atom": 49}, "notes_on_the_results": {"notes": ["By their coarse meshes of k-points, the list's energies can be several meV off.", "The polarisation is averaged over about 0.1 eV, and is negative since it favours the minority spin.", "The magnetic order is undecided, since the lowest states are too close to rank with confidence. One of them has opposed spins and no net moment, and the values are for another.", "This is the lowest state found from 13 collinear starts. The list's distances and energies, per Pt, are from rougher runs with fewer k-points, on one structure close to the final one. With the two compared states relaxed and with the full k-points, the best other state lies within 0.1 meV per Pt of it. The list leaves out further states, from +9.6 up.", "Parallel spins gain 11.5 meV per Pt on leaving the crystal's symmetry, under which the electrons share a degenerate level's orbitals equally. That comes from filling some of those orbitals rather than others, together with the distortion, and mostly from the filling if the atoms hardly move.", "A distortion to a lower symmetry strains the crystal by up to 1.8% and shifts atoms by up to 0.04 Å, which is averaged out in the structure that is given. Before that averaging, Pt has 6 O (2 at 1.95, 2 at 2.00 and 2 at 2.01 Å).", "It is a half-metal, with its gap in the majority spin."]}}